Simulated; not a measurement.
{"formula": "ScNi2Ge2", "space_group": "P4/nmm", "property": "Bader charges", "method": {"name": "r²SCAN, with Bader's analysis of the density", "program": "our DFT code", "known_error": "In our tests on over 100 crystals, our DFT code's and VASP's mean charges of an element differed by 0.01 e in the median, and by about 0.3 e at most, in perchlorates, where our DFT code's match a calculation with all the electrons."}, "notes": ["Sites are numbered by element in the order of the structure's list, and are given only where an element's atoms differ by 0.05 e or more.", "A Bader charge is not an oxidation state: in a salt it's usually smaller, and in an alloy it also counts how the atoms share the space.", "Our own script averages the atoms' charges, and gives any maximum of the density on a bond between two like atoms of a non-metal or metalloid to those atoms.", "Electrons between the atoms, as in an electride, count as an atom's unless the density has a maximum there."], "caution": "The crystal's structure or ground state is in some doubt; see the notes after the results.", "structure": {"origin_choice": 2, "cell": {"a": 3.896, "c": 9.721}, "sites": [["Sc", "2c", 0.25, 0.25, 0.2453], ["Ni", "2a", 0.75, 0.25, 0], ["Ni", "2c", 0.25, 0.25, 0.6325], ["Ge", "2b", 0.75, 0.25, 0.5], ["Ge", "2c", 0.25, 0.25, 0.8656]], "relaxed_in": "r²SCAN", "starting_structure": "a calculated one from the Alexandria database"}, "values": {"mean_charges_e": {"Sc": 1.63, "Ni": -0.52, "Ge": -0.29}, "charges_of_unlike_sites_e": {"Ni1": -0.35, "Ni2": -0.7, "Ge1": -0.11, "Ge2": -0.47}, "mean_basin_volumes_Å3": {"Sc": 11.5, "Ni": 14.2, "Ge": 16.9}}, "ground_state": {"method": "r²SCAN", "program": "our DFT code", "energy_above_hull_meV_per_atom": 39, "magnetic_order": "none", "kind_of_order_is_decided_in_this_method": false}, "notes_on_the_results": {"notes": ["The remaining notes are on the crystal's structure and ground state.", "The magnetic order is undecided, since the lowest states are too close to rank with confidence."]}, "run_times": {"this_property": ["Our DFT code, r²SCAN single point with Bader charges (10 atoms, 648 k-points): 27 s on 4 vCPUs (AMD EPYC)."]}}